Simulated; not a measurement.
{"material": "amorphous Hf₅₄Si₃₃Al₁₃ oxide", "family": "amorphous high-κ oxides", "design": {"base": "Hf", "second": "Si", "second_percent": 33, "third": "Al", "third_percent": 13, "fourth": null, "fourth_percent": 0, "nitrogen": 0}, "nominal_atomic_percent": {"Al": 4.43, "Hf": 18.4, "O": 65.93, "Si": 11.24}, "method": "One cell of this glass, which learned potentials quenched from the melt and DFT then relaxed. One cell's values scatter about the glass's. Springs kept the hot anions from pairing. So fast a quench leaves more disorder than a real glass has, and the composition may really crystallise or unmix. VASP then calculated the cells in r²SCAN+rVV10 at one k-point, without spin. A cell counts as relaxed if no force is over 0.15 eV/Å. A learned potential proposes how the ions follow a strain or a field, and directions in which it slides are pinned. That can leave one cell's modulus a fifth too high. The moduli are Voigt's averages, an upper bound. Neighbours are counted within 1.32 times the cation's usual distance to its three nearest anions, and their means are over the cations. The mean bond length averages each kind of bond's median. The formation energy is from the elements' crystals and molecules, whose runs had their own cutoff and k-meshes, with no correction. The electrons' responses are plain r²SCAN's. The spectrum is of independent electrons on a finer mesh, with the empty bands raised by HSE06's shift. Tauc's line is fitted where α is 30,000 to 200,000 per cm, and no gap is given where it ends well below the cells' lowest transitions. The index is at 633 nm, from ε∞ in a finite field, with that spectrum's dispersion.", "check_against_measurements": {"summary": "Against measurements on dense films and bulk glasses of oxides and oxynitrides, this method's mean error, and its root-mean-square error in a change, were: density 1% low and 5% (45 cases); Young's modulus 18% low and 21% (29 cases); index 1% high and 3% (34 cases); dielectric constant κ 3% low and 37% (76 cases); Tauc gap 13% low and 23% (31 cases, and 1 with no value). Over amorphous materials of all sorts, they were 1% high and 2% for 50 bond lengths, and 1% high and 13% for 53 coordination numbers. No formation energy or thermal conductivity was compared.", "properties": {"density": {"bar": "met", "least_change_taken_as_resolved": "12%"}, "Young's modulus": {"bar": "missed, with an error in a change of 21% (23% among films), against a bar of 11% and 64% for predicting no change", "least_change_taken_as_resolved": "26%"}, "refractive index": {"bar": "missed, with an error in a change of 4.1% among films, against a bar of 3.5% and 19% for predicting no change", "least_change_taken_as_resolved": "7%"}, "dielectric constant κ": {"bar": "missed, with an error in a change of 37% (45% among films), against a bar of 15% and 90% for predicting no change", "least_change_taken_as_resolved": "57%"}, "Tauc gap": {"bar": "missed, with an error in a change of 23%, against a bar of 9% and 39% for predicting no change", "least_change_taken_as_resolved": "26%"}, "mean bond length": {"bar": "missed, with an error in a change of 2.7% among films, against a bar of 2% and 22% for predicting no change", "least_change_taken_as_resolved": "4%"}, "mean coordination number": {"bar": "missed, with an error in a change of 13% (15% among films), against a bar of 10% and 69% for predicting no change", "least_change_taken_as_resolved": "17%"}}}, "atoms_in_the_cell": {"Al": 6, "Hf": 18, "O": 67, "Si": 11}, "density_g_per_cm3": 5.908, "youngs_modulus_gpa": 91.568, "mean_coordination": 5.114, "mean_bond_length_angstrom": 1.939, "formation_energy_ev_per_atom": -3.352, "static_dielectric_constant": 10.766, "refractive_index": 1.803, "tauc_gap_ev": 6.089, "bulk_modulus_gpa": 64.036, "shear_modulus_gpa": 36.288, "electronic_dielectric_constant": 3.18, "hse06_gap_between_levels_at_gamma_ev": 5.766, "failures": [], "structure_from_the_learned_potential": {"cubic_cell_side_angstrom": 11.031, "positions_angstrom": {"Al": [[6.034, 2.714, 6.471], [6.612, 4.565, 8.767], [1.237, 4.316, 1.438], [3.536, 8.264, 8.891], [10.924, 3.315, 9.894], [9.856, 9.014, 2.108]], "Hf": [[9.637, 0.175, 10.088], [4.53, 8.246, 1.003], [9.147, 5.641, 3.08], [7.715, 8.534, 4.063], [2.301, 9.277, 6.239], [6.212, 7.662, 6.944], [4.166, 5.214, 0.049], [1.05, 3.309, 4.223], [2.266, 10.725, 10.877], [5.562, 5.245, 3.119], [9.619, 2.619, 1.928], [7.103, 10.964, 1.436], [9.497, 8.698, 6.895], [8.866, 2.289, 7.492], [3.364, 1.141, 5.094], [4.061, 0.736, 8.292], [1.596, 6.373, 6.838], [10.733, 0.131, 4.939]], "O": [[0.47, 7.474, 10.612], [8.528, 0.235, 8.226], [9.972, 9.331, 0.375], [9.734, 2.127, 9.353], [4.056, 5.538, 4.281], [2.101, 10.758, 1.833], [8.99, 1.055, 0.758], [4.022, 1.492, 3.249], [4.659, 3.885, 1.693], [3.976, 10.102, 5.061], [7.179, 6.395, 3.346], [8.183, 9.463, 2.258], [8.052, 7.644, 5.934], [4.881, 1.425, 6.41], [3.268, 5.367, 6.877], [4.034, 8.548, 2.901], [1.993, 7.967, 8.032], [5.293, 4.407, 9.876], [5.618, 9.746, 0.745], [6.212, 10.019, 3.484], [3.462, 9.968, 9.425], [2.702, 0.128, 6.977], [7.974, 4.669, 9.773], [8.943, 7.014, 10.583], [3.066, 1.396, 10.214], [0.226, 9.696, 6.438], [2.593, 8.604, 0.428], [9.544, 4.141, 7.321], [10.948, 4.615, 2.779], [6.005, 3.084, 3.487], [7.686, 10.389, 10.389], [1.59, 9.962, 4.358], [4.16, 7.139, 10.149], [0.824, 8.342, 2.146], [8.385, 3.648, 3.273], [4.409, 8.454, 7.375], [10.698, 10.36, 2.906], [9.02, 9.807, 5.14], [2.146, 3.492, 2.663], [6.923, 2.991, 7.939], [6.377, 6.001, 7.809], [5.792, 1.477, 1.29], [5.876, 0.11, 8.606], [7.492, 2.295, 5.53], [0.568, 11.019, 10.114], [5.447, 4.201, 5.872], [2.02, 7.484, 5.395], [1.389, 1.414, 4.977], [0.157, 3.044, 0.63], [3.79, 2.749, 8.373], [8.944, 4.838, 1.133], [9.991, 1.408, 6.191], [10.447, 6.738, 6.952], [9.515, 7.613, 3.153], [7.919, 1.22, 3.023], [5.749, 8.11, 4.935], [10.543, 4.996, 10.021], [1.988, 6.022, 1.163], [9.182, 5.358, 5.011], [7.38, 8.996, 7.99], [0.581, 4.775, 5.796], [2.604, 3.981, 10.743], [10.611, 1.991, 3.47], [5.158, 6.37, 1.483], [1.224, 2.948, 8.872], [3.002, 3.28, 5.258], [9.911, 8.964, 8.921]], "Si": [[7.249, 10.403, 8.815], [10.056, 8.145, 10.298], [1.453, 7.509, 0.848], [1.237, 9.853, 2.806], [9.089, 5.371, 10.615], [4.906, 9.245, 4.066], [10.08, 5.232, 6.291], [3.911, 4.589, 5.623], [2.67, 2.872, 9.527], [7.493, 2.462, 3.925], [4.977, 2.378, 2.314]]}}, "structure_relaxed_by_dft": {"cubic_cell_side_angstrom": 11.015, "positions_angstrom": {"Al": [[6.013, 2.728, 6.451], [6.58, 4.552, 8.773], [1.257, 4.295, 1.415], [3.544, 8.251, 8.886], [10.9, 3.316, 9.862], [9.849, 9.004, 2.116]], "Hf": [[9.642, 0.171, 10.058], [4.542, 8.227, 1.002], [9.147, 5.623, 3.082], [7.7, 8.507, 4.052], [2.292, 9.267, 6.256], [6.202, 7.637, 6.922], [4.153, 5.209, 0.085], [1.046, 3.305, 4.207], [2.283, 10.719, 10.863], [5.56, 5.218, 3.143], [9.6, 2.616, 1.906], [7.12, 10.948, 1.415], [9.469, 8.695, 6.885], [8.834, 2.282, 7.475], [3.343, 1.131, 5.092], [4.058, 0.742, 8.276], [1.583, 6.364, 6.84], [10.705, 0.136, 4.929]], "O": [[0.47, 7.456, 10.614], [8.529, 0.218, 8.184], [9.967, 9.334, 0.385], [9.722, 2.117, 9.329], [4.012, 5.546, 4.251], [2.084, 10.768, 1.83], [8.985, 1.042, 0.747], [4.025, 1.463, 3.245], [4.659, 3.877, 1.706], [3.973, 10.08, 5.073], [7.177, 6.382, 3.344], [8.174, 9.447, 2.259], [8.041, 7.625, 5.923], [4.873, 1.429, 6.392], [3.257, 5.354, 6.863], [4.005, 8.559, 2.887], [1.999, 7.958, 8.027], [5.263, 4.394, 9.879], [5.633, 9.722, 0.735], [6.204, 9.997, 3.487], [3.467, 9.959, 9.404], [2.689, 0.143, 6.967], [7.942, 4.679, 9.771], [8.926, 7.011, 10.616], [3.063, 1.407, 10.189], [0.216, 9.696, 6.438], [2.599, 8.611, 0.434], [9.528, 4.137, 7.339], [10.952, 4.624, 2.768], [6.006, 3.059, 3.478], [7.692, 10.364, 10.362], [1.6, 9.954, 4.364], [4.146, 7.123, 10.151], [0.827, 8.335, 2.152], [8.383, 3.64, 3.276], [4.417, 8.452, 7.371], [10.688, 10.352, 2.911], [9.003, 9.798, 5.137], [2.143, 3.445, 2.64], [6.897, 3.0, 7.922], [6.346, 5.975, 7.799], [5.797, 1.468, 1.278], [5.877, 0.112, 8.585], [7.477, 2.292, 5.529], [0.587, 10.999, 10.088], [5.44, 4.209, 5.8], [2.006, 7.48, 5.396], [1.374, 1.412, 4.967], [0.153, 3.044, 0.614], [3.792, 2.765, 8.348], [8.932, 4.8, 1.139], [9.961, 1.442, 6.153], [10.426, 6.732, 6.95], [9.51, 7.598, 3.153], [7.924, 1.206, 3.02], [5.728, 8.073, 4.917], [10.519, 4.997, 10.004], [2.005, 6.014, 1.163], [9.155, 5.344, 5.016], [7.367, 8.969, 7.973], [0.574, 4.768, 5.789], [2.589, 3.975, 10.747], [10.598, 2.002, 3.45], [5.157, 6.357, 1.513], [1.227, 2.972, 8.845], [2.992, 3.272, 5.234], [9.894, 8.942, 8.915]], "Si": [[7.245, 10.381, 8.79], [10.041, 8.138, 10.301], [1.469, 7.507, 0.854], [1.248, 9.845, 2.812], [9.068, 5.365, 10.612], [4.892, 9.227, 4.061], [10.059, 5.222, 6.295], [3.889, 4.592, 5.591], [2.674, 2.886, 9.505], [7.494, 2.447, 3.923], [4.97, 2.36, 2.309]]}}, "run_times": ["melt and quench on the learned potential PET-MAD-S 1.6 (with VASP's single points, to correct its pressure), 6 runs (97 to 102 atoms): 6,231 to 6,457 s each on 4 vCPUs (AMD EPYC).", "r²SCAN+rVV10 relaxation in VASP, 6 runs (97 to 102 atoms): 443 to 761 s each on 16 vCPUs (AMD EPYC).", "r²SCAN response to a field in VASP, 4 runs (97 to 102 atoms): 689 to 2,047 s each on 16 vCPUs (AMD EPYC, Intel Xeon).", "r²SCAN+rVV10 force constants in VASP, 4 runs (97 to 102 atoms): 595 to 648 s each on 16 vCPUs (AMD EPYC, Intel Xeon).", "r²SCAN+rVV10 elastic constants in VASP, 6 runs (97 to 102 atoms): 704 to 1,440 s each on 16 vCPUs (AMD EPYC, Intel Xeon).", "HSE06 levels in VASP, 4 runs (97 to 102 atoms): 222 to 338 s each on 16 vCPUs (AMD EPYC, Intel Xeon).", "r²SCAN optical spectrum in VASP, 4 runs (97 to 102 atoms): 472 to 716 s each on 16 vCPUs (AMD EPYC, Intel Xeon).", "r²SCAN response to a field in VASP (again, by damped steps, as the Born charges had missed their sum rule) (97 atoms): 1,391 s on 16 vCPUs (Intel Xeon)."]}